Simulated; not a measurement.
{"formula": "CaSiTeO6", "space_group": "P-31c", "property": "elastic stiffness", "method": {"name": "r²SCAN, from the stresses under strains of about 1% with the atoms relaxed, at 0 K", "program": "dft", "known_error": "In our tests of r²SCAN on semiconductors and insulators without moments, the bulk modulus was typically 6% from the measured one (167 crystals), and the shear modulus 4%, mostly too high (57)."}, "notes": ["The constants are the independent ones, in Voigt's notation, with x along a and y in the plane of a and b.", "The first three moduli are a polycrystal's, as Hill's means of Reuss's and Voigt's bounds, and they give the sound speeds and the Debye temperature. The hydrostatic bulk modulus is a single crystal's, in the limit of zero pressure. The minimum conductivity is Cahill's estimate of what vibrations alone would carry in the same solid fully disordered, at high temperature, and isn't the crystal's.", "An elastically stable crystal can still have unstable vibrations.", "The values leave out spin–orbit coupling.", "The remaining notes are on the crystal's structure and ground state.", "The gap in r²SCAN is typically 20 to 30% too narrow, by our tests."], "values": {"bulk_modulus_GPa": 130, "shear_modulus_GPa": 71.3, "young_modulus_GPa": 181, "poisson_ratio": 0.27, "elastically_stable": true, "elastic_constants_GPa": {"C11": 324, "C12": 127, "C13": 59.3, "C33": 147, "C44": 53.5, "C15": 19.7}, "density_g_per_cm3": 4.55, "hydrostatic_bulk_modulus_GPa": 117, "bulk_modulus_bounds_GPa": [117, 143], "shear_modulus_bounds_GPa": [65.1, 77.6], "universal_anisotropy_index": 1.2, "bulk_over_shear_modulus": 1.82, "young_moduli_along_x_y_z_GPa": [251, 251, 131], "linear_compressibilities_along_x_y_z_per_TPa": [1.48, 1.48, 5.61], "longitudinal_sound_speed_km_per_s": 7.03, "transverse_sound_speed_km_per_s": 3.96, "mean_sound_speed_km_per_s": 4.4, "debye_temperature_K": 576, "minimum_lattice_thermal_conductivity_W_per_m_K": 1.6}, "structure": {"cell": {"a": 4.922, "c": 10.139}, "sites": [["Ca", "2b", 0, 0, 0], ["Si", "2c", "1/3", "2/3", 0.25], ["Te", "2d", "2/3", "1/3", 0.25], ["O", "12i", 0.0193, 0.385, 0.1482]], "relaxed_in": "r²SCAN", "starting_structure": "a calculated one from the Alexandria database"}, "ground_state": {"method": "r²SCAN", "program": "dft", "energy_above_hull_meV_per_atom": 8, "magnetic_order": "none"}, "run_times": {"this_property": ["r²SCAN relaxation in a fixed cell for the elastic constants, 5 runs (18 atoms, 108 k-points): from 7 s (2 steps) to 15 s (5 steps) on 16 vCPUs (AMD EPYC), summing to 59 s."]}}